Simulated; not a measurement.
{"formula": "Sc2In3PuTe6", "space_group": "C2/m", "property": "band gap", "method": {"name": "HSE06, without phonons or spin–orbit coupling", "program": "dft", "known_error": "We have no test on such magnets, and in our tests on four magnetic dioxides of actinides HSE06 missed the measured gap by 0.3 eV on average."}, "notes": ["Whether the gap is direct is judged in the zone of the magnetic cell, which is twice as large as the crystal's primitive cell and folds its bands.", "Spin–orbit coupling, which is left out, splits a partly filled f shell, and may change this gap markedly.", "The remaining notes are on the crystal's structure and ground state.", "A partly filled 5f shell has several states in r²SCAN, and a calculation can end in one that is up to 0.1 eV per atom above the lowest, with another gap and another ranking of the magnetic orders.", "r²SCAN+rVV10 can choose the wrong magnetic order, or give one to a crystal that really has none."], "caution": "The crystal's structure or ground state is in some doubt; see the notes after the results.", "values": {"band_gap_eV": 0.32, "gap_type": "indirect", "least_direct_gap_eV": 0.4, "band_gap_with_spin_orbit_eV": null}, "structure": {"cell": {"a": 7.481, "b": 12.866, "c": 8.244, "beta": 107.39}, "sites": [["Sc", "4g", 0, 0.1677, 0], ["In", "2c", 0, 0, 0.5], ["In", "4h", 0, 0.3385, 0.5], ["Pu", "2b", 0, 0.5, 0], ["Te", "4i", 0.2188, 0, 0.2121], ["Te", "8j", 0.2485, 0.325, 0.2185]], "relaxed_in": "r²SCAN+rVV10", "starting_structure": "a calculated one from the Alexandria database"}, "ground_state": {"method": "r²SCAN+rVV10", "program": "dft", "energy_above_hull_meV_per_atom": 40, "band_gap_eV": 0.17, "band_gap_with_spin_orbit_eV": 0.17, "magnetic_order": "antiferromagnetic"}, "notes_on_the_results": {"notes": ["HSE06 with spin–orbit coupling isn't set up here for magnets. The change that the coupling makes in r²SCAN+rVV10 would leave a gap of 0.32 eV, but what it does to this partly filled shell there needn't hold in HSE06.", "The remaining notes are on the crystal's structure and ground state.", "The ground state's moments on plutonium are the spins alone, without the orbital moments that spin–orbit coupling brings. The real moments on plutonium, and their order, may be quite different, or they may vanish.", "The ground state's band edges weren't searched for again with spin–orbit coupling, so its gap with that may be too wide."]}, "run_times": {"this_property": ["HSE06 single point with band energies, 3 runs (24 atoms, 12 k-points, spin-polarised): from 22 min to 2.3 h (both of those: bands at 4 k-points) on 32 vCPUs (Intel Xeon), summing to 3.0 h.", "PBEsol+U single point, 2 runs (24 atoms, 4 k-points, spin-polarised): 52 s to 3.8 min each on 4 vCPUs (Intel Xeon).", "PBEsol+U search for the lowest filling of the orbitals (24 atoms, 4 k-points, spin-polarised, light settings): 6.5 min on 16 vCPUs (Intel Xeon).", "Together these used 99 vCPU-hours."]}}